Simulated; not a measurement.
{"formula": "Mg6ZnIn2", "space_group": "P4_2/mnm", "property": "orbital make-up of the electronic states", "method": {"name": "r²SCAN, with Löwdin's projections of the states", "program": "our DFT code", "known_error": "In our tests on 61 crystals, our DFT code and VASP agreed within 0.05 eV on a centre and 1 point on a share nine times in ten, but another choice of orbitals often changes a share by 10 to 60% of itself, and typically moves a centre by 0.1 eV, or by 0.3 for an early metal's d and 0.7 for a metal's p."}, "notes": ["Our DFT code projects the states on free atoms' orbitals, made orthogonal by Löwdin's method, and our own script averages over energy, so counts and shares are approximate.", "A shell's centre is the mean energy of the middle 80% of its filled states, over all its element's atoms, and its marks are the means around their 10% and 90% points. Its count includes its share of the bonds, so a formally empty shell has one too.", "In our tests against measurement (in arXiv:1505.05245 and arXiv:2007.11150), r²SCAN put the d states of Zn and Cd 1.6 to 3.2 eV too high.", "Energies are from the Fermi level, and states are counted down to −17 eV. A shell may have gaps between its marks, so its centre is a mean and needn't be a level. Weight in a distant band can pull a mark far out, and the centre too.", "Densities of states are of both spins, and are converged to about 5%, except beside narrow peaks and in dips. Those at the Fermi level are averaged over about 0.1 eV, so beside a steep edge they take in its tail.", "These states are calculated without spin–orbit coupling, which would split In 5p."], "caution": "Some of these results are doubtful; see the notes after them.", "structure": {"cell": {"a": 9.252, "c": 4.515}, "sites": [["Mg", "4f", 0.3612, 0.3612, 0], ["Mg", "8i", 0.0156, 0.3248, 0], ["Zn", "2a", 0, 0, 0], ["In", "4g", 0.3122, 0.6878, 0]], "relaxed_in": "r²SCAN", "starting_structure": "a calculated one from the Alexandria database"}, "values": {"filled_shells": {"Zn 3d": {"electrons_per_atom": 10.0, "centre_eV": -7.53, "lower_mark_eV": -7.6, "upper_mark_eV": -7.4}, "In 5s": {"electrons_per_atom": 1.7, "centre_eV": -5.85, "lower_mark_eV": -8.0, "upper_mark_eV": -2.0}, "In 5p": {"electrons_per_atom": 3.7, "centre_eV": -2.77, "lower_mark_eV": -5.4, "upper_mark_eV": -0.7}}, "states_at_the_fermi_level_per_eV_per_atom": 0.35, "mean_states_per_eV_per_atom_in_ranges_from_the_fermi_level": {"−1.5 to 0 eV": 0.36, "−0.3 to 0 eV": 0.4, "0 to 0.3 eV": 0.36, "0 to 1.5 eV": 0.39}, "shares_at_the_fermi_level_percent": {"In 5p": 26, "In 5s": 5, "the rest": 68}, "states_at_the_fermi_level_per_eV_per_atom_of_its_element": {"Zn 3d": 0.006, "In 5s": 0.08, "In 5p": 0.42}}, "ground_state": {"method": "r²SCAN", "program": "our DFT code", "energy_above_hull_meV_per_atom": 48, "magnetic_order": "none"}, "notes_on_the_results": {"notes": ["Within 1.5 eV of the Fermi level the density of states, per eV and atom and averaged over about 0.1 eV, is highest (0.46) at +1.20 eV. Within 1.5 eV of the Fermi level it is lowest (0.28) at −0.50 eV.", "The rest of the states lies in shells that aren't named, such as most elements' outer s, or in no orbital, as between the atoms. At the Fermi level it is so large that the named shells are a poor description. Most metals' empty p shells aren't projected on, so their neighbours' counts and shares take in part of that weight.", "The remaining notes are on the crystal's structure and ground state.", "Another structure of this formula, one from Alexandria in space group P-62m, lies 39 meV per atom below the crystal."]}, "run_times": {"this_property": ["Our DFT code, r²SCAN single point with density of states (18 atoms, 128 k-points, 735-point k-mesh for the density of states): 45 s on 16 vCPUs (Intel Xeon)."]}}